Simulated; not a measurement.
{"formula": "BaCd2As2", "space_group": "P-3m1", "property": "electronic permittivity and Born charges", "method": {"name": "HSE06 perturbation theory, with the ions held, on the structure from r²SCAN+rVV10", "program": "dft", "known_error": "In our tests of HSE06 on 19 crystals without moments, the electronic permittivity was typically 2% from the measured one, and at worst 35% too low."}, "notes": ["The indices and the reflectance, at normal incidence, hold well below the gap and above the vibrations, and the polarisability is by Clausius and Mossotti's relation. A single permittivity is a mean over directions, and the single index and the reflectance follow from the mean electronic permittivity. The principal indices are listed lowest first, and the birefringence is their spread.", "Tensors have x along a and y in the plane of a and b, and a Born tensor is that of the atom at its site's listed position, with a row for each direction of the field.", "The structure's stability wasn't tested in HSE06."], "caution": "Some of these results are doubtful; see the notes after them.", "structure": {"cell": {"a": 4.521, "c": 7.688}, "sites": [["Ba", "1a", 0, 0, 0], ["Cd", "2d", "1/3", "2/3", 0.3708], ["As", "2d", "1/3", "2/3", 0.7367]], "relaxed_in": "r²SCAN+rVV10", "starting_structure": "a calculated one from the Materials Project"}, "values": {"electronic_permittivity": 11.0, "refractive_index": 3.32, "principal_refractive_indices": [3.2, 3.375, 3.375], "birefringence": 0.175, "reflectance_below_the_gap": 0.288, "electronic_polarisability_Å3_per_formula_unit": 25.0, "electronic_permittivity_tensor": [[11.4, 0, 0], [0, 11.4, 0], [0, 0, 10.2]], "born_charges_e": [{"site": "Ba", "mean": 2.8, "tensor": [[2.33, 0, 0], [0, 2.33, 0], [0, 0, 3.74]]}, {"site": "Cd", "mean": 2.05, "tensor": [[2.24, 0, 0], [0, 2.24, 0], [0, 0, 1.67]]}, {"site": "As", "mean": -3.45, "tensor": [[-3.4, 0, 0], [0, -3.4, 0], [0, 0, -3.54]]}]}, "ground_state": {"method": "r²SCAN+rVV10", "program": "dft", "energy_above_hull_meV_per_atom": 0, "magnetic_order": "none"}, "notes_on_the_results": {"notes": ["Where the gap without exact exchange is narrow or closed, as it is here, HSE06's electronic permittivity can be far off.", "The remaining notes are on the crystal's structure and ground state.", "Learned potentials relaxed some other structures of this formula and put them higher, and DFT didn't calculate them, so one may still be lower.", "At its size, the gap in r²SCAN+rVV10 is typically 20 to 40% too narrow, by our tests, and can be under half the real one."]}, "run_times": {"this_property": ["HSE06 single point (5 atoms, 75 k-points): 11 s on 16 vCPUs (AMD EPYC).", "HSE06 DFPT permittivity and Born charges with their ground state (5 atoms, 75 k-points, 1,568-point non-uniform k-mesh for the field's response in a reduced basis, 18-point k-mesh for the exact exchange in that response): 7.0 min on 32 vCPUs (AMD EPYC).", "Together these used 3.8 vCPU-hours."]}}